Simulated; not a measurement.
{"formula": "Ca2CuF6", "space_group": "Cmce", "property": "electronic permittivity and Born charges", "method": {"name": "HSE06 perturbation theory, with the ions held, on the structure from r²SCAN, in its magnetic order", "program": "dft", "known_error": "In our tests of HSE06 on 15 magnetic insulators, beside four in which it gave no value or didn't finish, the electronic permittivity was typically 6% from the measured one, and no crystal's mean error was much over 10%, except in two compounds of Eu, whose values were 20 and 51% too high."}, "notes": ["The indices and the reflectance, at normal incidence, hold well below the gap and above the vibrations, and the polarisability is by Clausius and Mossotti's relation. A single permittivity is a mean over directions, and the single index and the reflectance follow from the mean electronic permittivity. The principal indices are listed lowest first, and the birefringence is their spread.", "Tensors have x along a and y in the plane of a and b, and a Born tensor is that of the atom at its site's listed position, with a row for each direction of the field. An element's sites are numbered in the structure's order.", "The structure's stability wasn't tested in HSE06.", "The remaining notes are on the crystal's structure and ground state.", "r²SCAN can choose the wrong magnetic order, or give one to a crystal that really has none."], "caution": "The crystal's structure or ground state is in some doubt; see the notes after the results.", "structure": {"cell": {"a": 15.794, "b": 5.411, "c": 5.405}, "sites": [["Ca", "8d", 0.3357, 0, 0], ["Cu", "4a", 0, 0, 0], ["F", "8e", 0.25, 0.2384, 0.25], ["F", "16g", 0.0837, 0.1766, 0.8224]], "relaxed_in": "r²SCAN", "starting_structure": "a guess, made by putting other elements into another crystal's structure, and relaxing or resizing it with learned potentials"}, "values": {"electronic_permittivity": 2.21, "refractive_index": 1.49, "principal_refractive_indices": [1.481, 1.482, 1.499], "birefringence": 0.018, "reflectance_below_the_gap": 0.038, "electronic_polarisability_Å3_per_formula_unit": 7.94, "electronic_permittivity_tensor": [[2.25, 0, 0], [0, 2.19, 0], [0, 0, 2.2]], "born_charges_e": [{"site": "Ca", "mean": 2.39, "tensor": [[2.4, 0, 0], [0, 2.38, 0.09], [0, -0.04, 2.39]]}, {"site": "Cu", "mean": 1.97, "tensor": [[2.19, 0, 0], [0, 1.86, -0.37], [0, -0.37, 1.87]]}, {"site": "F1", "mean": -1.19, "tensor": [[-1.23, 0, 0.04], [0, -1.17, 0], [0.06, 0, -1.17]]}, {"site": "F2", "mean": -1.09, "tensor": [[-1.13, -0.22, 0.22], [-0.22, -1.07, 0.04], [0.22, 0.04, -1.08]]}]}, "ground_state": {"method": "r²SCAN", "program": "dft", "energy_above_hull_meV_per_atom": 4, "magnetic_order": "ferromagnetic", "kind_of_order_is_decided_in_this_method": false}, "notes_on_the_results": {"notes": ["The remaining notes are on the crystal's structure and ground state.", "The magnetic order is undecided, since the lowest states are too close to rank with confidence.", "The gap depends on the order: in r²SCAN and on the same k-points, another state, with opposed spins and no net moment, has a gap that is 0.05 eV wider.", "Without a U, the gap in r²SCAN of a compound with moments on an open d shell can be several times too narrow."]}, "run_times": {"this_property": ["HSE06 single point (18 atoms, 24 k-points, spin-polarised): 26 s on 16 vCPUs (AMD EPYC).", "HSE06 DFPT permittivity and Born charges with their ground state (18 atoms, 24 k-points, further k-points of its own for the field's response, spin-polarised): 2.9 min on 32 vCPUs (AMD EPYC).", "Together these used 1.7 vCPU-hours."]}}